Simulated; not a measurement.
{"formula": "HfTi2SnC", "space_group": "P4/mmm", "property": "relaxed structure and formation energy", "method": {"name": "r²SCAN", "program": "dft", "known_error": "On alloys and other crystals with few anions or none in our tests, it missed measured formation enthalpies by 0.05 eV per atom and volumes by 1.5% on average. Its competing phases and elements may have used any of our builds. Put on one zero, their energies agreed within 0.13 meV per atom in nine of ten, but about one magnetic run in fifty ended in another state."}, "notes": ["A learned potential took the relaxation's first steps, and DFT finished it. No distortion of lower symmetry was looked for, except any that an order of spins or orbitals brings, so the crystal may be unstable against one.", "The values with spin–orbit coupling rest on a further run, with no atom moved and the spins started along c. All the others leave it out.", "The hull is built from a list of measured and predicted phases of these elements, in the same method. Most of those were relaxed by a learned potential and then loosely by DFT, which in a few left the potential's cell as it was.", "In our tests the cohesive energies of 22 transition metals missed by 0.4 eV per atom on average, and a compound carries its elements' errors in proportion.", "The states at the Fermi level are averaged over about 0.1 eV.", "Our list of phases has no other structure of this formula, so none was compared.", "r²SCAN puts grey tin, the reference for Sn, about 0.1 eV per atom too far below white tin, the metal (against the real difference in Mehl et al., arXiv:2010.07168). So a metal's formation energy can be about 0.1 eV too high for each Sn atom, as our fit to measured intermetallics also finds, with a wide scatter. That changes its energy above the hull only where elemental Sn is a competing phase."], "caution": "Some of these results are doubtful; see the notes after them.", "structure": {"cell": {"a": 4.219, "c": 4.568}, "sites": [["Hf", "1a", 0, 0, 0], ["Ti", "2e", 0, 0.5, 0.5], ["Sn", "1c", 0.5, 0.5, 0], ["C", "1b", 0, 0, 0.5]], "relaxed_in": "r²SCAN", "before_relaxation": {"source": "a calculated one from the Alexandria database", "space_group": "P4/mmm", "cell": {"a": 4.223, "c": 4.589}, "sites": [["Hf", "1a", 0, 0, 0], ["Ti", "2e", 0, 0.5, 0.5], ["Sn", "1c", 0.5, 0.5, 0], ["C", "1b", 0, 0, 0.5]]}}, "values": {"formation_energy_eV_per_atom": -0.62, "energy_above_hull_meV_per_atom": 92, "cohesive_energy_eV_per_atom": 5.94, "band_gap_eV": 0.0, "states_at_fermi_level_per_eV_per_atom": 0.38, "unenhanced_sommerfeld_coefficient_mJ_per_K2_per_mol_of_atoms": 0.9, "density_g_per_cm3": 8.27, "volume_Å3_per_atom": 16.26, "magnetic_order": "antiferromagnetic", "kind_of_order_is_decided_in_this_method": true, "net_moment_μB_per_formula_unit": 0.0, "formation_energy_with_spin_orbit_eV_per_atom": -0.62, "band_gap_with_spin_orbit_eV": 0.0, "states_at_fermi_level_with_spin_orbit_per_eV_per_atom": 0.39, "dimensions_of_bonding": 3, "is_polar": false, "nearest_neighbours_Å": {"Ti–C": 2.11, "Hf–C": 2.28, "Hf–Sn": 2.98}, "neighbours": {"Hf": "2 C at 2.28 Å (180° apart), 4 Sn at 2.98 Å and 8 Ti at 3.11 Å", "Ti": "2 C at 2.11 Å (180° apart), 4 Ti at 2.98 Å, 4 Hf at 3.11 Å and 4 Sn at 3.11 Å", "Sn": "4 Hf at 2.98 Å and 8 Ti at 3.11 Å [cuboctahedron]", "C": "4 Ti at 2.11 Å and 2 Hf at 2.28 Å [CTi₄Hf₂ octahedron]"}, "lowest_mixture_of_other_formulas": [{"formula": "Ti3SnC", "space_group": "Cmcm", "share_of_atoms": 0.667, "formation_energy_eV_per_atom": -0.708, "structure_is_from": "Alexandria"}, {"formula": "Hf3SnC", "space_group": "Cmcm", "share_of_atoms": 0.333, "formation_energy_eV_per_atom": -0.719, "structure_is_from": "OQMD"}], "energy_above_that_mixture_meV_per_atom": 92}, "notes_on_the_results": {"notes": ["The formation energy is relative to hcp Hf, ω-Ti (lower in r²SCAN than its usual form), grey Sn and graphite.", "Only some starts reach its moments, and DFT often gives such a metal moments that the real one lacks, so this one's may not be real."]}, "run_times": {"relaxation_and_ground_state": ["The learned potential PET-MAD, first guess at the structure, which DFT may not use (5 atoms): 10 s on 4 vCPUs (Intel Xeon).", "r²SCAN single point, 14 runs: from 4 s (5 atoms, 360 k-points, spin-polarised, light settings) to 30 s (10 atoms, 180 k-points, spin-polarised, light settings) on 4 vCPUs, summing to 2.8 min.", "r²SCAN single point (10 atoms, 588 k-points, spin-polarised): 10 s on 16 vCPUs (AMD EPYC).", "r²SCAN relaxation, 3 runs (5 atoms, 490 k-points): from 7 s (5 steps) to 30 s (spin-polarised, 7 steps) on 4 vCPUs, summing to 60 s.", "r²SCAN relaxation (10 atoms, 250 k-points, spin-polarised, 5 steps): 10 s on 16 vCPUs (AMD EPYC).", "r²SCAN single point with band energies (10 atoms, 588 k-points, bands at 255 k-points, spin-polarised): 28 s on 16 vCPUs (Intel Xeon).", "r²SCAN single point with density of states (10 atoms, 128 k-points, 1,024-point k-mesh for the density of states, spin-polarised): 21 s on 16 vCPUs (Intel Xeon).", "r²SCAN+SOC single point with density of states (10 atoms, 128 k-points, 1,024-point k-mesh for the density of states): 77 s on 16 vCPUs (Intel Xeon).", "Together these used 55 vCPU-minutes."]}}